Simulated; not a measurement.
{"film": "amorphous In–Ga–Zn oxide (In:Ga:Zn = 10:1:1)", "defect": "one H in an oxygen vacancy", "method": "Plane-wave PAW DFT in VASP 6.6.1, with the potentials In_d, Ga_d_GW, Zn, O and H, at 450 eV, in a periodic amorphous cell of about 72 metal atoms, made self-consistent at the one k-point (¼, ¼, ¼). Each run begins with a rough one in PBEsol, which in a charged cell gives a BRMIX warning, as it starts from neutral atoms. Every run is a single point at a structure that r²SCAN relaxed in our DFT code, in a cell that a learned potential had quenched. A defect's structure is a minimum from a search about one site. It needn't be the lowest there, nor its charge the stable one. The cell has one defect for about 100 O, and a uniform background cancels any charge. Its O are matched to the perfect film's by the least movement, which also names any vacant site, and a distance from the defect is from the nearest of that site and its H. r²SCAN and LAK are meta-GGAs, and HSE06 is a screened hybrid. A quadrupole coupling, as NMR sees it, is C_Q = eQV_zz/h, where V_zz is the largest principal value in size of the electric field gradient at the nucleus, with the atoms at rest and no spin. η is that tensor's asymmetry, from 0 to 1, and near 1 the sign of C_Q means little. Q is 2.85783 for ²H, −25.58 for ¹⁷O, 772 for ¹¹⁵In, 107 for ⁷¹Ga and 122 for ⁶⁷Zn, in mb (Pyykkö, Mol. Phys. 116, 1328, 2018), the last good to 8%. The cores are frozen, so their polarisation is left out. The atoms described are any H, any hydroxyl's O, the nearest metal to any H on metal and, where electrons are trapped, the nearby metal or pair of metals whose spheres gain most s electrons in r²SCAN. Beside an H, those must also match the metals that hold the electrons in our DFT code. If that leaves no O or no metal, the most changed one is added, which is that within 4 Å whose 1s level the defect moves most, up or down. In, Ga and Zn count as bonded to O within 2.65, 2.35 and 2.5 Å, and to H within 2.45, 2.2 and 2.25, and H to O within 1.3.", "film's_making": "The film is modelled by 7 cubic, periodic and stoichiometric cells of 177 atoms, with no surface and no hydrogen of their own. A learned potential cooled each from a melt, at 30 K/ps from 1,900 to 700 K, at no pressure. Most compositions were cooled more slowly, but those like this one then tend to crystallise. 1 more of this film's cells was dropped for beginning to crystallise. r²SCAN relaxed the cells to zero pressure, though a cube keeps a shear stress of about 1 GPa, and aged them: it put a vacancy (neutral, and +2) or a proton at each O, or a hydride beside each metal atom, relaxed, undid that and relaxed again, and kept any form that was over 0.04 eV lower with no O–O or metal–metal bond. A wider search can still find lower ones. A sputtered or ALD film isn't made so, and its structure may differ.", "known_errors": "Against PySCF's r²SCAN with all electrons in 11 small molecules, the gradients at In, Ga and Zn were on average 10 to 12% too small with the usual potentials, and 2 to 4% with semicore ones, which free the next s and p shells. With either they were about 4% too small at O, and 3% too large at H. In four cells of amorphous InGaZnO₄, semicore potentials raised In's by 10%, Ga's by 9% and Zn's by 4%. No value here is corrected for that. In five defects' cells with the usual potentials, a cutoff of 600 eV or four k-points moved an element's in r²SCAN by under 1% on average. No larger cell was tried, and no second code has repeated a film.", "lab_check": "Against seven measured couplings of Zn, Ga and O in crystalline oxides and hydroxides, r²SCAN's median miss was 20%, which misses our bar of 15%, LAK's 20% and HSE06's 18%. r²SCAN's were 20 to 26% too small at three Ga, 43% at the one Zn, and up to 17% too large at three O. With semicore potentials, which we tried afterwards, its median miss was 18%. We found none at In or H, or in a film.", "series": "Quadrupole couplings: single H atoms in oxygen vacancies in amorphous In–Ga–Zn oxide (In:Ga:Zn = 10:1:1)", "cell": {"name": "cell 5, site 176", "atoms_with_no_defect": "In60 Ga6 Zn6 O105", "side_Å": 13.35, "film's_density_g/cm³": 6.57}, "charge": "−1", "hydrogen_is": "H on metal", "metals_about_the_vacant_site_in_the_perfect_film": "In2Ga", "atoms_within_4_Å_of_the_defect_or_described_below,_by_their_numbers_in_this_cell,_xyz_in_Å": "the vacant site: 2.04 0.78 1.28; H 176: 0.00 0.00 0.00; In 56: 0.73 0.46 1.65; Ga 63: 2.97 0.30 0.05; In 24: -1.52 1.36 -0.39; In 55: 3.47 2.04 2.47; Zn 66: -1.81 -1.52 -0.81; O 132: 4.52 0.95 0.88; O 140: -2.47 -0.32 0.52; O 145: -1.46 -0.04 -2.20; O 94: -0.69 2.25 1.40; O 129: -0.55 -2.80 -0.02; O 162: 0.94 -1.45 2.70; O 90: 2.60 1.30 -1.51; O 134: 2.81 0.74 4.13; O 154: 1.78 3.22 3.07; O 133: 2.84 -1.38 -0.78; In 48: 2.85 -1.31 3.56; O 106: -0.65 2.68 -1.69; O 122: -0.34 0.75 3.53; In 8: 2.15 -0.43 -2.68; O 79: 4.52 -1.48 2.17; In 40: 0.54 3.94 1.36; In 13: 1.48 -3.22 -0.84; O 143: 2.04 4.19 -0.04; O 165: 1.02 -2.35 -2.77; Ga 62: -2.95 -1.48 1.86; O 112: 4.56 3.62 1.63; In 44: 0.07 -3.28 1.98; In 3: 0.99 1.86 4.88; Zn 69: -0.18 1.85 -3.46", "about_this_form": ["Its H is bonded as at charge +1, and metals nearby trap the two further electrons. Except in Ga-rich films with no In, such forms nearly always lie over their site's form at +1 in HSE06, even with the Fermi level at the conduction edge."], "nuclei": [{"nucleus": "²H of atom 176", "is": "an H on metal", "neighbours_(and_how_many_O_each_metal_has)": "In at 1.86 Å (3 O), In at 2.07 Å (5 O); nearest O at 2.54 and 2.64 Å", "C_Q_MHz": {"r²SCAN": 0.036, "LAK": 0.038, "HSE06": 0.037}, "η": {"r²SCAN": 0.67, "LAK": 0.68, "HSE06": 0.68}}, {"nucleus": "¹⁷O of atom 140", "is": "the most changed O within 4 Å", "neighbours_(and_how_many_O_each_metal_has)": "Ga at 1.84 Å (4 O), Zn at 1.91 Å (4 O), In at 2.13 Å (5 O), In at 2.51 Å (6 O)", "from_the_defect_Å": 2.54, "in_the_perfect_film": "Ga at 1.91 Å (4 O), Zn at 2.04 Å (5 O), In at 2.13 Å (5 O), In at 2.16 Å (5 O)", "moved_from_there_Å": 0.96, "in_the_perfect_film_in_r²SCAN": {"C_Q_MHz": 3.62, "η": 0.42}, "C_Q_MHz": {"r²SCAN": 4.13, "LAK": 3.82, "HSE06": 4.35}, "η": {"r²SCAN": 0.59, "LAK": 0.58, "HSE06": 0.6}}, {"nucleus": "¹¹⁵In of atom 56", "is": "a metal with a share of the trapped electrons", "neighbours": "O at 2.18, 2.19 and 2.29 Å; H at 1.86 Å; nearest metal Ga at 2.76 Å", "from_the_defect_Å": 1.4, "in_the_perfect_film": "O at 2.04, 2.06, 2.12, 2.13 and 2.15 Å; nearest metal In at 3.12 Å", "moved_from_there_Å": 0.62, "s_electrons_gained_in_r²SCAN": 0.11, "in_the_perfect_film_in_r²SCAN": {"C_Q_MHz": 167, "η": 0.25}, "C_Q_MHz": {"r²SCAN": 192, "LAK": 199, "HSE06": 204}, "η": {"r²SCAN": 0.24, "LAK": 0.35, "HSE06": 0.28}}, {"nucleus": "⁷¹Ga of atom 63", "is": "a metal with a share of the trapped electrons", "neighbours": "O at 1.87, 1.88 and 1.89 Å; nearest metal In at 2.76 Å", "from_the_defect_Å": 1.61, "in_the_perfect_film": "O at 1.84, 1.85, 1.85 and 1.89 Å; nearest metal In at 2.91 Å", "moved_from_there_Å": 0.25, "s_electrons_gained_in_r²SCAN": 0.06, "in_the_perfect_film_in_r²SCAN": {"C_Q_MHz": -15.9, "η": 0.13}, "C_Q_MHz": {"r²SCAN": -13.8, "LAK": -13.3, "HSE06": -14.5}, "η": {"r²SCAN": 0.54, "LAK": 0.45, "HSE06": 0.56}}], "other_atoms_within_4_Å": {"columns": "the atom (and its neighbours), its distance from the defect in Å, C_Q in MHz in the perfect film in r²SCAN, the same here in r²SCAN, LAK and HSE06, and η here in r²SCAN", "rows": ["In 24 (5 O and 1 H, was 5 O) 2.07 200 -201 -201 -213 0.67", "In 55 (5 O, was 6 O) 2.25 208 192 189 204 0.87", "Zn 66 (4 O, was 5 O) 2.50 14.2 34.1 34.7 34.2 0.49", "O 132 (In3Ga) 2.51 -2.85 -2.66 -2.51 -2.74 0.90", "O 145 (In3Zn) 2.64 3.45 3.35 3.19 3.55 0.40", "O 94 (In4, was In3) 2.74 3.35 1.73 1.63 1.85 0.89", "O 129 (In3Zn) 2.86 -1.81 -1.74 -1.62 -1.85 0.31", "O 162 (In4) 2.87 2.42 2.72 2.60 2.80 0.71", "O 90 (In2Ga) 2.89 4.97 4.94 4.55 5.28 0.31", "O 134 (In4) 2.95 -2.29 -2.04 -1.95 -2.12 0.49", "O 154 (In4) 3.04 -2.12 -1.81 -1.69 -1.90 0.35", "O 133 (In3Ga) 3.08 -3.80 -3.68 -3.45 -3.83 0.45", "In 48 (5 O) 3.20 -249 -244 -241 -257 0.32", "O 106 (In2Zn) 3.23 4.76 4.15 3.80 4.41 0.39", "O 122 (In4) 3.28 -1.32 0.80 0.75 0.86 0.02", "In 8 (5 O) 3.46 240 213 210 225 0.87", "O 79 (In3) 3.47 4.73 4.59 4.26 4.82 0.80", "In 40 (5 O) 3.50 -159 -214 -213 -227 0.64", "In 13 (6 O) 3.64 -194 -200 -198 -211 0.32", "O 143 (In3Zn) 3.66 -4.46 -4.42 -4.14 -4.71 0.63", "O 165 (In4) 3.77 -0.81 1.06 0.98 1.17 0.60", "Ga 62 (4 O) 3.79 18.6 20.0 20.0 20.9 0.66", "O 112 (In2Zn) 3.81 4.22 3.56 3.29 3.75 0.10", "In 44 (5 O) 3.83 147 185 183 195 0.08", "In 3 (6 O) 3.91 -199 -142 -140 -151 0.96", "Zn 69 (4 O) 3.92 19.1 16.5 16.8 16.7 0.29"]}, "run_times": ["r²SCAN ground state, with core levels and field gradients, in VASP, 2 runs (177 atoms): 671 to 831 s each on 16 vCPUs (AMD EPYC).", "LAK ground state, with core levels and field gradients, in VASP (177 atoms): 984 s on 16 vCPUs (Intel Xeon).", "HSE06 ground state, with core levels and field gradients, in VASP (177 atoms): 3,546 s on 16 vCPUs (AMD EPYC)."]}